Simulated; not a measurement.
{"formula": "TiSe", "space_group": "P6_3/mmc", "property": "Raman spectrum", "method": {"name": "harmonic modes at Γ, from force constants by displacements in r²SCAN", "program": "The DFT code, with our own scripts for the modes and their symmetries", "known_error": "In our tests on 8 metals, half of 23 measured Raman lines were met within 2.1%, but three were 13 to 15% off."}, "notes": ["The lines' areas aren't calculated.", "The magnetic order has less symmetry than the atoms, and the modes are averaged over its domains, so any splitting that it causes is left out.", "Scattering by magnons is left out.", "The k-points can move a metal's low modes far: in our tests a denser mesh raised one by half in one metal, and made a large imaginary one real in another.", "The remaining notes are on the crystal's structure and ground state.", "A real form can lie above another if it is made at high pressure or temperature. DFT can also misrank two forms, as r²SCAN puts rutile above anatase, and hcp Co above bcc.", "A non-collinear magnetic order, of which none was calculated, may be lower.", "Without a U, r²SCAN can turn an insulating sulfide or selenide with moments into a metal, as r²SCAN did GaV₄S₈ in our tests, though most such metals had no gap in HSE06 either."], "caution": "Some of these results are doubtful; see the notes after them.", "values": {"lines_allowed_by_symmetry": 1, "strongest_line_cm-1": 166, "strongest_line_percent_of_area": null, "strongest_line_efficiency_1e-9_per_cm_per_sr": null, "total_efficiency_1e-9_per_cm_per_sr": null, "lines": [{"frequency_cm-1": 166, "symmetry": "E2g", "kinetic_energy_and_motion": "Se 100%"}], "optical_modes_by_where_symmetry_allows_them": {"Raman": "E2g", "infrared": "A2u + E1u", "neither Raman nor infrared": "B1g + B2u + E2u"}}, "structure": {"cell": {"a": 3.549, "c": 6.62}, "sites": [["Ti", "2a", 0, 0, 0], ["Se", "2c", "1/3", "2/3", 0.25]], "relaxed_in": "r²SCAN", "starting_structure": "a measured one from the Crystallography Open Database"}, "ground_state": {"method": "r²SCAN", "program": "dft", "energy_above_hull_meV_per_atom": 34, "magnetic_order": "antiferromagnetic"}, "notes_on_the_results": {"notes": ["In r²SCAN the crystal has no gap, so any laser would be in resonance.", "Its harmonic spectrum, by frozen waves, has a mode of 48i cm⁻¹ at M, so the crystal may distort at 0 K, and all of this is for the undistorted structure. r²SCAN can invent an imaginary mode in a magnetic metal: in our test it gave a stable ferromagnet (hcp Co) a large one, in two programs.", "The remaining notes are on the crystal's structure and ground state.", "Its volume ends 6% larger and its cell's c ends 6% longer than in the measured structure from which it began, which is beyond the usual error.", "The crystal lies 34 meV per atom above another structure of this formula, one built by analogy with a form of TiS, in space group P-6m2.", "Only some starts reach its moments, and DFT often gives such a metal moments that the real one lacks, so this one's may not be real.", "In its magnetic order, a distortion strains the crystal by up to 0.4%, which is averaged out in the structure that is given."]}, "run_times": {"this_property": ["r²SCAN finite-difference Γ-point phonons with their ground state (8 atoms, 600 k-points, spin-polarised): 9.2 min on 16 vCPUs (AMD EPYC)."]}}